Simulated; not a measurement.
{"formula": "KCrO2", "space_group": "R-3m", "property": "refractive index and optical absorption", "method": {"name": "r²SCAN+U by independent particles, moved to HSE06's gap, without excitons, local fields, phonons or spin–orbit coupling", "program": "dft", "known_error": "We have no test on magnets, and in our tests on 54 other crystals with direct gaps over 1.2 eV, it missed the refractive index measured below the gap by 3% on average."}, "notes": ["In a magnet one shift for all transitions is crude, and those within an ion's own shell, which colour many such crystals, are missing. Its magnetic order, with its orbitals, has less symmetry than the given structure, and so adds to any difference between polarisations. Domains, or warmth, would average that part out.", "The onsets share the error of HSE06's gap. In our tests on 44 magnetic insulators of 3d metals, HSE06 missed the measured gap, mostly an edge of absorption, by 0.7 eV on average, and was usually too wide.", "The remaining notes are on the crystal's structure and ground state.", "In our tests on oxides, the gap in r²SCAN with a U missed measured ones by 0.5 eV on average, and was about as often too wide as too narrow.", "r²SCAN+U can choose the wrong magnetic order, or give one to a crystal that really has none."], "caution": "Some of these results are doubtful; see the notes after them.", "values": {"refractive_index_at_long_wavelengths": 1.97, "electronic_permittivity": 3.87, "refractive_index_at_589_nm": 2.01, "refractive_index_at_589_nm_by_polarisation": {"across c": 2.05, "along c": 1.92}, "birefringence_at_long_wavelengths": 0.123, "birefringence_at_589_nm": 0.139, "abbe_number": 32, "onset_of_direct_absorption_at_1_per_μm_eV": 4.73, "onset_above_band_gap_eV": 0.17, "onset_of_direct_absorption_at_10_per_μm_eV": 5.0, "direct_absorption_at_589_nm_per_μm": 0, "efficiency_of_an_ideal_solar_cell_0.5_μm_thick_by_direct_absorption_percent": 0.0}, "structure": {"cell": {"a": 3.055, "c": 17.85}, "sites": [["K", "3a", 0, 0, 0], ["Cr", "3b", 0, 0, 0.5], ["O", "6c", 0, 0, 0.2236]], "relaxed_in": "r²SCAN+U (U = 1 eV on Cr)", "starting_structure": "a measured one from the Crystallography Open Database"}, "ground_state": {"method": "r²SCAN+U", "program": "dft", "energy_above_hull_meV_per_atom": 0, "magnetic_order": "antiferromagnetic"}, "notes_on_the_results": {"notes": ["Every transition is moved up by 1.34 eV, which makes the least direct gap 4.58 eV, as in HSE06. That is also its band gap, to within 0.02 eV.", "The transition across r²SCAN+U's least direct gap is forbidden or nearly so: its Kane energy 2|p|²/m is under 0.01 eV. The first transition at that point whose mean Kane energy is 1 eV or more lies 2.09 eV higher.", "Some polarisation reaches 1 per μm at 4.70 eV, and at 4.87 eV all of them do, a spread of 0.17 eV. By axis, it is first reached at 4.73 eV across c and 4.74 eV along c.", "Up to 12 eV, the mean ε₂, smoothed, has peaks of 2.0 at 5.3 eV, 5.7 at 7.3 eV and 5.8 at 7.9 eV.", "The order of its spins splits polarisations that the given structure makes alike, so the spread of the onsets is unsure, and the birefringence may owe something to that order.", "The remaining notes are on the crystal's structure and ground state.", "The lowest calculated mixture of competing phases rests on the fitted energy of Cr, with which that metal's compounds are usually off by 0.1 eV for each of its atoms, and seldom by over 0.3. Alloys and other metal-rich compounds of Cr are left out in r²SCAN+U, and one of them might lower the mixture."]}, "run_times": {"this_property": ["HSE06 single point with band energies (16 atoms, 36 k-points, bands at 6 k-points, spin-polarised): 31 s on 16 vCPUs (AMD EPYC).", "r²SCAN+U single point with independent-particle optics, 2 runs (16 atoms, 400 k-points, spin-polarised): 27 s (1 k-point for the optics, 45 empty bands) and 18 min (64 empty bands) on 16 vCPUs (AMD EPYC).", "Together these used 4.9 vCPU-hours."]}}